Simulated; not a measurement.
{"formula": "CsIClF", "space_group": "R3m", "property": "electric field gradients and quadrupole couplings", "method": {"name": "r²SCAN+rVV10", "program": "dft", "known_error": "In our tests on 74 crystals, 83 quadrupole couplings of various elements lay typically 10% from the measured ones, and within 25% four times in five, though small ones can be far off."}, "notes": ["The gradients are for atoms at rest. Vzz is the tensor's principal value of largest size. A coupling is the size of eQVzz/h, for the isotope's tabulated quadrupole moment Q (Stone, IAEA, INDC(NDS)-0833, 2021).", "Spin–orbit coupling is left out, which can move the gradients at and beside I. In our tests it moved some heavy elements' by next to nothing, and Bi's in Bi₂Se₃ by over half.", "The remaining notes are on the crystal's structure and ground state.", "The gap of a halide in r²SCAN+rVV10 is typically 25 to 35% too narrow, by our tests.", "With spin–orbit coupling a gap in r²SCAN+rVV10 is usually too narrow, so it needn't be nearer the real one than the gap without."], "values": {"sites": {"Cs": {"Vzz_1e21_V_per_m2": -0.83, "asymmetry": 0.0, "isotope": "133Cs", "quadrupole_coupling_size_MHz": 0.069, "highest_NQR_line_MHz": 0.015}, "I": {"Vzz_1e21_V_per_m2": 189, "asymmetry": 0.0, "isotope": "127I", "quadrupole_coupling_size_MHz": 3151, "highest_NQR_line_MHz": 945}, "Cl": {"Vzz_1e21_V_per_m2": 20.8, "asymmetry": 0.0, "Vzz_axis": "along c (towards a neighbouring I)", "isotope": "35Cl", "quadrupole_coupling_size_MHz": 41.1, "highest_NQR_line_MHz": 20.6}, "F": {"Vzz_1e21_V_per_m2": 16.8, "asymmetry": 0.0}}}, "structure": {"cell": {"a": 6.191, "c": 11.202}, "sites": [["Cs", "3a", 0, 0, 0], ["I", "3a", 0, 0, 0.4638], ["Cl", "3a", 0, 0, 0.69], ["F", "3a", 0, 0, 0.2762]], "relaxed_in": "r²SCAN+rVV10", "starting_structure": "a calculated one from the Open Quantum Materials Database"}, "ground_state": {"method": "r²SCAN+rVV10", "program": "dft", "energy_above_hull_meV_per_atom": 51, "magnetic_order": "none"}, "notes_on_the_results": {"notes": ["By Löwdin's projections, Cl's p orbital along the axis of Vzz holds 1.56 electrons, and the two across it 1.91 each on average. These counts move charge from anions to cations, so they compare only between sites with like neighbours, and to about 0.03 electron. In our tests such counts followed large changes of a gradient, but not always those of about 10%."]}, "run_times": {"this_property": ["r²SCAN+rVV10 single point with electric field gradients (4 atoms, 7×7×7 k-mesh): 15 s on 4 vCPUs (Intel Xeon).", "r²SCAN+rVV10 single point (4 atoms, 7×7×7 k-mesh): 14 s on 4 vCPUs (Intel Xeon).", "Together these used 1.9 vCPU-minutes."]}}